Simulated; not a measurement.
{"formula": "CoRh2Ga3", "space_group": "P4/mmm", "property": "electric field gradients and quadrupole couplings", "method": {"name": "r²SCAN", "program": "dft", "known_error": "In our tests on 74 crystals, none a known magnet or with a U, 83 quadrupole couplings lay typically 10% from the measured ones, but small ones can be far off, and in four salts with nearly degenerate d orbitals Fe's Mössbauer splittings were mostly 1.6 to 3 times too large."}, "notes": ["The gradients are for atoms at rest. Vzz is the tensor's principal value of largest size. A coupling is the size of eQVzz/h, for the isotope's tabulated quadrupole moment Q (Stone, IAEA, INDC(NDS)-0833, 2021). A site's number counts its element's sites in the structure's order.", "The gradients are those of the magnetic state, whose order, uneven filling of the orbitals or slight distortion can give a site a gradient or an asymmetry that the structure's symmetry forbids. Where it makes a site's atoms differ, the largest is given. An NQR line leaves out the hyperfine field of that order, which would split it.", "The remaining notes are on the crystal's structure and ground state.", "r²SCAN puts the magnetic metals Cr, Fe and Co too low in energy beside many of their compounds, so one that has been made can seem unstable, most of all where that element is among its competing phases.", "r²SCAN can give a metal moments that are too large, or that the real one lacks, and can choose the wrong order."], "caution": "Some of these results are doubtful; see the notes after them.", "values": {"sites": {"Co": {"Vzz_1e21_V_per_m2": 1.32, "asymmetry": 0.74, "isotope": "59Co", "quadrupole_coupling_size_MHz": 13.4, "highest_NQR_line_MHz": 2.71}, "Rh": {"Vzz_1e21_V_per_m2": 1.71, "asymmetry": 0.57}, "Ga1": {"Vzz_1e21_V_per_m2": -0.21, "asymmetry": 0.03, "Vzz_axis": "along c", "isotope": "69Ga", "quadrupole_coupling_size_MHz": 0.873, "highest_NQR_line_MHz": 0.437}, "Ga2": {"Vzz_1e21_V_per_m2": -0.71, "asymmetry": 0.86, "Vzz_axis": "along c (towards a neighbouring Ga)", "isotope": "69Ga", "quadrupole_coupling_size_MHz": 2.94, "highest_NQR_line_MHz": 1.64}}}, "structure": {"cell": {"a": 2.955, "c": 8.912}, "sites": [["Co", "1a", 0, 0, 0], ["Rh", "2g", 0, 0, 0.3291], ["Ga", "1d", 0.5, 0.5, 0.5], ["Ga", "2h", 0.5, 0.5, 0.155]], "relaxed_in": "r²SCAN", "starting_structure": "a calculated one from the Alexandria database"}, "ground_state": {"method": "r²SCAN", "program": "dft", "energy_above_hull_meV_per_atom": 2, "magnetic_order": "antiferromagnetic", "kind_of_order_is_decided_in_this_method": false}, "notes_on_the_results": {"notes": ["At Ga1, a coarser mesh of k-points changes the gradient by 13%.", "At Ga2, a coarser mesh of k-points changes the gradient by 8%.", "By Löwdin's projections, Ga1's p orbital along the axis of Vzz holds 0.72 electrons, and the two across it 0.72 each on average; Ga2's p orbital along the axis of Vzz holds 0.78 electrons, and the two across it 0.77 each on average. These counts move charge from anions to cations, so they compare only between sites with like neighbours, and to about 0.03 electron. In our tests an imbalance of under 0.2 electron followed the gradient poorly.", "At Co and Rh, a coarser mesh of k-points may change the gradient by up to a quarter, or by 0.04 × 10²¹ V/m² where it is small.", "Where the asymmetry is near 1, Vzz's sign and axis say little.", "The remaining notes are on the crystal's structure and ground state.", "The magnetic order is undecided, since the lowest states are too close to rank with confidence.", "In its magnetic order, a distortion strains the crystal by up to 0.3%, which is averaged out in the structure that is given."]}, "run_times": {"this_property": ["r²SCAN single point with electric field gradients, 2 runs (12 atoms, spin-polarised): 45 s (528 k-points) and 62 s (1,188 k-points) on 16 vCPUs (AMD EPYC).", "r²SCAN single point (12 atoms, 576 k-points, spin-polarised): 60 s on 16 vCPUs (AMD EPYC).", "Together these used 45 vCPU-minutes."]}}